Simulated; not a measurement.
{"formula": "Hf2GaSb3", "space_group": "P-4m2", "property": "electron–phonon coupling and superconductivity", "method": {"name": "Harmonic phonons and their coupling to the electrons by linear response in PBEsol, with spin–orbit coupling, and then the isotropic Eliashberg equations, with an assumed μ* of 0.13, the conventional value (arXiv:cond-mat/9604124), which we take at the phonons' root mean square energy", "program": "dft", "known_error": "In our tests on 11 heavy superconductors it gave 0.4 to 3.4 times the measured transition temperatures, and typically 0.8 times."}, "notes": ["The mesh of phonons stands for a supercell 12 Å wide. The electrons' smearing of 0.4 eV, with which the phonons were calculated, can hide a weak charge-density wave. For the sums over the Fermi surface, the phonons and their coupling were interpolated onto a much denser mesh.", "Our own script gets the gap at 0 K, which is Δ and not 2Δ, from the isotropic transition by Mitrović's fit, the coherence length from that gap, and the penetration depth from λ and the plasma energy, as means over directions for a crystal without defects.", "It's in PBEsol since the DFT code's linear response in r²SCAN doesn't take spin–orbit coupling."], "caution": "Some of these results are doubtful; see the notes after them.", "values": {"electron_phonon_coupling_lambda": 0.42, "lambda_by_the_element_that_moves": {"Hf": 0.15, "Ga": 0.06, "Sb": 0.22}, "three_lowest_branches_share_of_lambda_percent": 22, "most_strongly_coupled_share_of_the_zone_that_gives_half_of_lambda_percent": 43, "superconducting_temperature_K": 0.39, "superconducting_temperature_at_other_mu_star_K": {"0.10": 0.84, "0.16": 0.14}, "superconducting_temperature_anisotropic_K": 0.43, "superconducting_temperature_by_mcmillans_formula_K": 0.44, "superconducting_temperature_by_allen_and_dynes_formula_K": 0.45, "superconducting_gap_meV": 0.059, "london_penetration_depth_nm": 61, "coherence_length_nm": 1400, "sommerfeld_coefficient_with_phonon_enhancement_mJ_per_K2_per_mol_of_formula_units": 8.1, "states_of_both_spins_at_fermi_level_per_eV_per_atom": 0.4, "plasma_energy_eV": 3.8, "root_mean_square_fermi_speed_1e6_m_per_s": 0.55, "coupling_weighted_logarithmic_mean_phonon_energy_meV": 14, "coupling_weighted_root_mean_square_phonon_energy_meV": 15, "lambda_times_mean_square_phonon_energy_meV2": 95, "phonon_energy_below_which_half_of_lambda_lies_meV": 14, "highest_phonon_energy_meV": 27}, "structure": {"cell": {"a": 3.908, "c": 8.686}, "sites": [["Hf", "2g", 0, 0.5, 0.2605], ["Ga", "1a", 0, 0, 0], ["Sb", "1b", 0.5, 0.5, 0], ["Sb", "2g", 0, 0.5, 0.6151]], "relaxed_in": "r²SCAN", "starting_structure": "a calculated one from the Materials Project"}, "ground_state": {"method": "r²SCAN", "program": "dft", "energy_above_hull_meV_per_atom": 0, "magnetic_order": "none"}, "notes_on_the_results": {"notes": ["The values aren't for the structure given, but for the one to which it relaxes again in PBEsol without spin–orbit coupling, where its volume is 2.6% smaller.", "The anisotropic transition temperature is from equations that let the gap vary over the Fermi surface, and follow the density of states away from the Fermi level. At a quarter of that temperature, the middle 90% of the states at the Fermi level have gaps of 0.050 to 0.077 meV, a spread of 43% of their mean. With a transition under 1 K, that spread is unsure, and isn't among the values.", "With an eighth of the points on the mesh for the Fermi surface, λ comes out 4% lower, and the transition within 0.1 K. The full mesh's density of states is within 3% of the converged one. The phonons' own mesh wasn't refined. At q = (0.5, 0, 0), q = (0.5, 0, 0.5), q = (0.5, 0.5, 0) and q = (0.5, 0.5, 0.5) in the reciprocal axes of the cell that is given, where a distortion would double the primitive cell, the phonons are merely interpolated, so an instability there could be missed."]}, "run_times": {"this_property": ["PBEsol single point, 2 runs (6 atoms): 8 s (64 k-points) and 19 s (648 k-points) on 4 vCPUs (AMD EPYC).", "PBEsol relaxation (6 atoms, 294 k-points, 5 steps): 21 s on 4 vCPUs (AMD EPYC).", "PBEsol+SOC DFPT electron–phonon coupling with its ground state, Boltzmann resistivity and Eliashberg equations (6 atoms, 486 k-points, 18-point q-mesh, 9,216-point fine k- and q-mesh): 3.7 h on 60 vCPUs (Intel Xeon).", "Together these used 221 vCPU-hours."]}}